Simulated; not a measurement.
{"formula": "MoS2", "space_group": "P6_3/mmc", "property": "point defect", "of": {"defect": "Cl on S's site"}, "method": {"name": "r²SCAN+rVV10 supercell at one k-point, searched from several starting structures in PBEsol, corrected for its size, and set against HSE06's band edges, with the energies of the states that are stable or nearly so from a larger supercell of 114 atoms", "program": "VASP 6.6.1, with our DFT code for the band edges and the permittivity, and pydefect 0.10.1 for the correction", "known_error": "Twenty donors' levels were 0.15 eV from measured ones on average, but the seven deeper than 0.1 eV were 0.4 off and the worst 1.4; formation energies were 0.5 eV off for Schottky and Frenkel pairs, nearly all in halides, and a like calculation of neutral oxygen vacancies was 0.8 eV off; those tests had no larger supercell."}, "notes": ["Charges from +1 to −1 were calculated, in a supercell of 54 atoms whose images lie 9.5 Å apart. There, at one mean-value k-point, away from Γ, VASP relaxed eight defect structures with PBEsol, and then, with r²SCAN+rVV10, the best at each charge that the defect held. A relaxation stops, often at its first step in the second functional, once it is predicted to gain under 4 meV more in the first or 8 meV in the second, and that gain is counted. One that runs out of steps may have up to 50 meV left. The size correction (after Kumagai and Oba) uses a static permittivity of 5.8 to 14.8 by axis.", "Cl₂ is taken as no richer than at 1000 K and 1 bar, and all else is at 0 K.", "Only the nearest neighbours are listed, so longer bonds may be left out."], "caution": "The crystal's structure or ground state is in some doubt; see the notes after the results.", "structure": {"cell": {"a": 3.173, "c": 12.435}, "sites": [["Mo", "2c", "1/3", "2/3", 0.25], ["S", "4f", "1/3", "2/3", 0.6249]], "relaxed_in": "r²SCAN+rVV10", "starting_structure": "a measured one from the Crystallography Open Database"}, "values": {"host_band_gap_eV": 1.47, "stable_charges": [1, 0], "transition_levels": [{"charges": "+1/0", "above_valence_band_eV": 0.97, "below_conduction_band_eV": 0.5}], "formation_energy_with_fermi_level_at_valence_band_top_eV": {"+1": 0.5, "0": 1.48, "-1": 2.96}, "formation_energy_with_fermi_level_in_mid_gap_eV": 1.24, "growth_for_these_energies": {"favours_the_defect": "most", "chemical_potentials_from_elements_at_0_K_eV": {"Cl": -1.92, "S": -1.49}, "in_equilibrium_with": ["solid MoSCl from the Materials Project"]}, "unpaired_electrons": {"+1": 0, "0": 1}, "capture_of_a_carrier": {"charge_before": 0, "captures": "hole", "zero_phonon_line_eV": 0.97, "relaxation_energy_eV": 0.18, "mean_phonon_energy_meV": 29, "huang_rhys_factor": 6.0, "classical_barrier_to_nonradiative_capture_eV": 0.9, "emission_peak_if_radiative_eV": 0.8, "emission_width_at_300_K_eV": 0.24}}, "ground_state": {"method": "r²SCAN+rVV10", "program": "our DFT code", "energy_above_hull_meV_per_atom": 0, "magnetic_order": "none"}, "notes_on_the_results": {"notes": ["Aligned by the mean electrostatic potential, HSE06's valence-band top lies 0.28 eV below r²SCAN+rVV10's, and its conduction-band bottom 0.18 eV above r²SCAN+rVV10's, whose gap is 1.02 eV with the supercell's settings. Unless it is said below, a deep level stays put while those edges move, so its depth changes by that edge's shift.", "With r²SCAN+rVV10, VASP also relaxed the states that are stable or nearly so in a larger supercell, of 114 atoms whose images lie 13.8 Å apart, and corrected them likewise. That changed their energies by −0.06 eV at +1, −0.01 eV at 0, +0.07 eV at 0 with the electron trapped and −0.07 eV at −1. The results include those changes, while the structures, the relaxation that follows a capture and any other state's energy are the first cell's. Counting from the valence-band top, the first cell alone gave (+1/0) at 0.90 eV.", "No negative state was found to be stable in the gap (though the crossing (0/−1) lies only 0.01 eV inside the conduction band).", "At a charge of +1, it has 3 Mo at 2.45 Å, where S had 3 Mo at 2.40 Å. At a charge of 0, with one unpaired electron and 59% of the atoms' spin on one Mo, it has 3 Mo at 2.47 to 2.69 Å, where S had 3 Mo at 2.40 Å.", "At a charge of 0 the defect can capture a hole from the valence-band top, which frees 0.97 eV. The atoms then move, by 1.5 amu^½ Å in mass-weighted distance, and give 0.18 eV to phonons, so the emission peaks at 0.80 eV. By the forces that set off that motion, the phonons' mean energy is 29 meV, and so the Huang–Rhys factor is 6.0. That makes the band 0.17 eV wide at half its height in the cold, and 0.24 eV at 300 K. The two states' parabolas cross 0.90 eV up, which is the classical barrier to capture without light. Any error in HSE06's gap passes into these energies. Stiff modes rule the phonons' mean energy, so the Huang–Rhys factor is a lower bound. In our tests in GaN, this method's emission peaks were 0.15 to 0.9 eV too low.", "The remaining notes are on the crystal's structure and ground state.", "At its size, the gap in r²SCAN+rVV10 is typically 20 to 40% too narrow, by our tests, and can be under half the real one."]}, "run_times": {"this_property": ["Our DFT code, r²SCAN single point, 2 runs (6 atoms): 4 s (98 k-points) and 9 s (432 k-points) on 4 vCPUs (Intel Xeon).", "Our DFT code, r²SCAN single point with band energies, 4 runs (6 atoms): from 7 s (98 k-points, bands at 8 k-points) to 11 s (98 k-points, bands at 79 k-points) on 4 vCPUs (Intel Xeon), summing to 34 s.", "Our DFT code, HSE06 single point with band energies (6 atoms, 243 k-points, bands at 4 k-points): 47 s on 16 vCPUs (Intel Xeon).", "Our DFT code, r²SCAN DFPT Γ-point phonons, permittivity and Born charges with their ground state (6 atoms, 243 k-points, 243-point k-mesh for the density and further k-points of its own for the field's response): 12 s on 16 vCPUs (Intel Xeon).", "pydefect, finite-size charge corrections, 16 runs: 2 to 4 s each on 4 vCPUs (AMD EPYC), summing to 38 s.", "Its runs, timed or not, include those on the perfect crystal, and any on an element, but not those behind its hull of competing phases."]}}